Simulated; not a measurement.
{"formula": "Y6AuTe3Se2", "space_group": "C2/m", "property": "Bader charges", "method": {"name": "r²SCAN+rVV10, with Bader's analysis of the density", "program": "our DFT code", "known_error": "In our tests on over 100 crystals, our DFT code's and VASP's mean charges of an element differed by 0.01 e in the median, and by about 0.3 e at most, in perchlorates, where our DFT code's match a calculation with all the electrons."}, "notes": ["A Bader charge is not an oxidation state: in a salt it's usually smaller, and in an alloy it also counts how the atoms share the space.", "Our own script averages the atoms' charges, and gives any maximum of the density on a bond between two like atoms of a non-metal or metalloid to those atoms.", "Electrons between the atoms, as in an electride, count as an atom's unless the density has a maximum there.", "The values leave out spin–orbit coupling."], "values": {"mean_charges_e": {"Y": 1.72, "Au": -2.7, "Te": -1.48, "Se": -1.6}, "mean_basin_volumes_Å3": {"Y": 16.5, "Au": 38.8, "Te": 40.0, "Se": 32.7}}, "structure": {"cell": {"a": 7.313, "b": 12.62, "c": 7.405, "beta": 108.98}, "sites": [["Y", "4i", 0.2477, 0, 0.7732], ["Y", "8j", 0.2358, 0.1619, 0.2233], ["Au", "2a", 0, 0, 0], ["Te", "2d", 0, 0.5, 0.5], ["Te", "4h", 0, 0.1718, 0.5], ["Se", "4g", 0, 0.3347, 0]], "relaxed_in": "r²SCAN+rVV10", "starting_structure": "a calculated one from the Alexandria database"}, "ground_state": {"method": "r²SCAN+rVV10", "program": "our DFT code", "energy_above_hull_meV_per_atom": 0, "magnetic_order": "none"}, "run_times": {"this_property": ["Our DFT code, r²SCAN+rVV10 single point with Bader charges (12 atoms, 288 k-points): 19 s on 16 vCPUs (AMD EPYC)."]}}